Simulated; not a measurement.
{"formula": "KIn4Br5", "space_group": "I4/m", "property": "refractive index and optical absorption", "method": {"name": "r²SCAN+rVV10 by independent particles, moved to HSE06's gap, without excitons, local fields, phonons or spin–orbit coupling", "program": "dft", "known_error": "In our tests on 54 crystals with direct gaps over 1.2 eV, it missed the refractive index measured below the gap by 3% on average, while Abbe numbers were about a quarter too high, and absorption near the edge was often only half the measured."}, "notes": ["The onsets share the error of HSE06's gap. In our tests on 31 oxides and halides of Zn, Cd, Ga, In, Ge, Sn or Sb, HSE06's gap was nearly always narrower than the measured one, by 0.55 eV on average.", "Coordinates of k are in the reciprocal axes of the conventional cell.", "The remaining notes are on the crystal's structure and ground state.", "The gap of a halide in r²SCAN+rVV10 is typically 25 to 35% too narrow, by our tests."], "structure": {"cell": {"a": 10.375, "c": 6.529}, "sites": [["K", "2a", 0, 0, 0], ["In", "8h", 0.1984, 0.3992, 0], ["Br", "2b", 0, 0, 0.5], ["Br", "8h", 0.1062, 0.7095, 0]], "relaxed_in": "r²SCAN+rVV10", "starting_structure": "a calculated one from the Alexandria database"}, "values": {"refractive_index_at_long_wavelengths": 2.28, "electronic_permittivity": 5.22, "refractive_index_at_589_nm": 2.59, "refractive_index_at_589_nm_by_polarisation": {"across c": 2.54, "along c": 2.68}, "birefringence_at_long_wavelengths": 0.061, "birefringence_at_589_nm": 0.139, "abbe_number": null, "onset_of_direct_absorption_at_1_per_μm_eV": 2.21, "onset_above_band_gap_eV": 0.01, "onset_of_direct_absorption_at_10_per_μm_eV": 2.84, "direct_absorption_at_589_nm_per_μm": 0, "efficiency_of_an_ideal_solar_cell_0.5_μm_thick_by_direct_absorption_percent": 18.0}, "ground_state": {"method": "r²SCAN+rVV10", "program": "dft", "energy_above_hull_meV_per_atom": 61, "magnetic_order": "none"}, "notes_on_the_results": {"notes": ["Every transition is moved up by 0.41 eV, which makes the least direct gap 2.21 eV, as in HSE06. That is also its band gap.", "The transition across r²SCAN+rVV10's least direct gap, at the zone-boundary point k = (0.5, 0, 0.5), is allowed: its Kane energy 2|p|²/m is 1.50 eV, as a mean over polarisations (1.2 across c and 2.1 along c).", "The polarisations' onsets lie close together: their spread, from where one reaches 1 per μm to where all do, is 0.01 eV.", "Up to 9 eV, the mean ε₂, smoothed by 0.1 eV, has peaks of 4.7 at 3.7 eV, 7.6 at 5.5 eV and 4.6 at 7.8 eV.", "The mean index rises by 0.2247 from 656 to 486 nm, for an Abbe number of 7.1, which doesn't count, since the crystal absorbs at or near those wavelengths.", "Sunlight (AM1.5G) offers 10.5 mA/cm² above the band gap of 2.21 eV, of which a film 500 nm thick on a mirror, with no reflection at its front, absorbs 10.2. With only the radiative loss of a perfect absorber with that gap, a film's efficiency would be 18.0%."]}, "run_times": {"this_property": ["HSE06 single point with band energies (10 atoms, 45 k-points, bands at 2 k-points): 13 s on 16 vCPUs (AMD EPYC).", "r²SCAN+rVV10 single point with independent-particle optics (10 atoms, 45 k-points, 109 bands, k·p interpolation between the k-points): 60 s on 4 vCPUs (Intel Xeon).", "r²SCAN+rVV10 single point with independent-particle optics (10 atoms, 45 k-points, 1 k-point for the optics, 21 empty bands): 24 s on 4 vCPUs (Intel Xeon).", "Together these used 9.1 vCPU-minutes."]}}